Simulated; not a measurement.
{"formula": "Ta3PdAg", "space_group": "I4mm", "property": "optical response and colour of a metal", "method": {"name": "r²SCAN", "program": "dft", "known_error": "In our tests on 21 metals, its reflectance near 633 nm missed the measured one by 4 percentage points in the median, but by 19 to 28 in copper, TiN and AuAl₂, and in an earlier test by 38 in VN."}, "notes": ["The spectrum is that of independent particles, without local fields or spin–orbit coupling. The free electrons' damping isn't calculated, but taken as 0.1 eV. The transitions between bands are smeared by 0.1 eV, and their lifetimes, which would smooth peaks and dips, are left out.", "A reflectance is a flat surface's at normal incidence, and the colour is that of its mirror reflection in daylight. They and ε are means over polarisations. The film is free-standing and has that mean ε, and the sunlight is AM1.5G. The sphere is far smaller than the wavelength, and a value for a range is a mean over photon energy. The dip is the lowest clear local minimum from 390 to 750 nm, and its place is only rough.", "r²SCAN puts the filled d bands of Ag too high, so any transitions from them begin too low, in a true metal by some tenths of an eV.", "The lowest plasmon is taken as the first energy at which ε₁ rises through zero with an ε₂ under 2, or under 5 if that zero is sharp. The strongest peak of energy loss can lie far higher. Over 8 eV ε₁ often grazes zero, so the plasmon can be many eV wide, and another zero could have counted. Its energy hasn't been tested against measurement."], "values": {"unscreened_plasma_energy_of_free_electrons_eV": 4.25, "least_unscreened_plasma_energy_over_polarisations_eV": 2.64, "polarisation_of_plasmon_and_onset": "across c", "lowest_plasmon_eV": 12.83, "interband_onset_eV": null, "reflectance_percent": {"450 nm": 52, "550 nm": 56, "633 nm": 55, "650 nm": 56}, "permittivity_at_633_nm": {"ε1": 5.3, "ε2": 24}, "dip_in_reflectance": {"wavelength_nm": 470, "reflectance_percent": 51}, "interband_ε2": {"0.5 eV": 78, "0.75 eV": 43, "1 eV": 31, "1.25 eV": 29, "1.5 eV": 20, "2 eV": 24, "3 eV": 19, "5 eV": 10}, "colour_CIELAB": {"L*": 79, "a*": 0, "b*": 3, "C*": 3}, "sunlight_absorbed_by_an_opaque_piece_percent": 42, "daylight_through_a_10_nm_film_percent": 19, "width_of_hyperbolic_range_eV": 0.0, "absorption_of_a_small_sphere_in_water_um2_per_um3": {"400 to 700 nm": 12, "700 to 1350 nm": 4.6}, "mean_interband_ε2_from_800_to_2500_nm": 38}, "structure": {"cell": {"a": 3.323, "c": 15.481}, "sites": [["Ta", "2a", 0, 0, 0], ["Ta", "2a", 0, 0, 0.2045], ["Ta", "2a", 0, 0, 0.5991], ["Pd", "2a", 0, 0, 0.7969], ["Ag", "2a", 0, 0, 0.3961]], "relaxed_in": "r²SCAN", "starting_structure": "a guess, made by putting other elements into a known structure and scaling its cell"}, "ground_state": {"method": "r²SCAN", "program": "dft", "energy_above_hull_meV_per_atom": 79, "magnetic_order": "none"}, "notes_on_the_results": {"notes": ["The free electrons' plasma energy is 4.25 eV (4.9 across c and 2.6 along c). The plasmon is given for light polarised across c, where the crystal conducts best. That polarisation's ε₁ first rises through zero at 1.66 eV, but with an ε₂ of 24 that is too damped to count as a plasmon. The lowest zero that is sharp, or has little loss, is the plasmon at 12.83 eV.", "For light polarised across c, the ε₂ of the transitions between bands is already over 1 at 0.3 eV, the lowest energy that is looked at, so no onset is given. A clear window, in which it stays under 1 just above the plasmon, is looked for only where the plasmon lies under 5 eV.", "At 633 nm, by axis, ε is −0.65 + 21i across c and 17 + 31i along c.", "The absorption of a small sphere of it in water has no strong, clear peak between 0.5 and 5 eV, but rises to 52 μm² per μm³ by 5 eV. The sphere's plasmon needs ε₁ near −3.5 and a small ε₂.", "From 1.02 eV to 1.65 eV, ε₁ is negative for one polarisation and positive for another, and that is the widest of several such stretches. But to count as hyperbolic it has to be larger in size than ε₂ in both, and no such range is 0.05 eV wide. Within that stretch it comes nearest at 1.40 eV, where ε is −9.6 + 29i across c and 17 + 13i along c."]}, "run_times": {"this_property": ["r²SCAN single point with independent-particle optics (5 atoms, 675 k-points, 85 bands, k·p interpolation between the k-points): 82 s on 4 vCPUs (AMD EPYC)."]}}